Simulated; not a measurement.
{"formula": "MgZnS2", "space_group": "P3m1", "property": "Bader charges", "method": {"name": "r²SCAN, with Bader's analysis of the density", "program": "our DFT code", "known_error": "In our tests on over 100 crystals, our DFT code's and VASP's mean charges of an element differed by 0.01 e in the median, and by about 0.3 e at most, in perchlorates, where our DFT code's match a calculation with all the electrons."}, "notes": ["Sites are numbered by element in the order of the structure's list, and are given only where an element's atoms differ by 0.05 e or more.", "A Bader charge is not an oxidation state: in a salt it's usually smaller, and in an alloy it also counts how the atoms share the space.", "Our own script averages the atoms' charges, and gives any maximum of the density on a bond between two like atoms of a non-metal or metalloid to those atoms.", "The remaining notes are on the crystal's structure and ground state.", "The gap in r²SCAN is typically 20 to 30% too narrow, by our tests."], "structure": {"cell": {"a": 3.91, "c": 6.384}, "sites": [["Mg", "1a", 0, 0, 0], ["Zn", "1b", "1/3", "2/3", 0.498], ["S", "1a", 0, 0, 0.6145], ["S", "1b", "1/3", "2/3", 0.132]], "relaxed_in": "r²SCAN", "starting_structure": "a calculated one from the Open Quantum Materials Database"}, "values": {"mean_charges_e": {"Mg": 1.67, "Zn": 0.98, "S": -1.33}, "charges_of_unlike_sites_e": {"S1": -1.16, "S2": -1.5}, "mean_basin_volumes_Å3": {"Mg": 6.2, "Zn": 13.6, "S": 32.4}}, "ground_state": {"method": "r²SCAN", "program": "our DFT code", "energy_above_hull_meV_per_atom": 32, "magnetic_order": "none"}, "run_times": {"this_property": ["Our DFT code, r²SCAN single point with Bader charges (4 atoms, 450 k-points): 7 s on 4 vCPUs (AMD EPYC)."]}}